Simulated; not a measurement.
{"formula": "Sr2NiPd3Ge4", "space_group": "P-4m2", "property": "optical response and colour of a metal", "method": {"name": "r²SCAN", "program": "dft", "known_error": "In our tests on 21 metals, its reflectance near 633 nm missed the measured one by 4 percentage points in the median, but by 19 to 28 in copper, TiN and AuAl₂, and in an earlier test by 38 in VN."}, "notes": ["The spectrum is that of independent particles, without local fields or spin–orbit coupling. The free electrons' damping isn't calculated, but taken as 0.1 eV. The transitions between bands are smeared by 0.1 eV, and their lifetimes, which would smooth peaks and dips, are left out.", "A reflectance is a flat surface's at normal incidence, and the colour is that of its mirror reflection in daylight. They and ε are means over polarisations. The film is free-standing and has that mean ε, and the sunlight is AM1.5G. The sphere is far smaller than the wavelength, and a value for a range is a mean over photon energy.", "The lowest plasmon is taken as the first energy at which ε₁ rises through zero with an ε₂ under 2, or under 5 if that zero is sharp. The strongest peak of energy loss can lie far higher. Over 8 eV ε₁ often grazes zero, so the plasmon can be many eV wide, and another zero could have counted. Its energy hasn't been tested against measurement."], "values": {"unscreened_plasma_energy_of_free_electrons_eV": 4.94, "least_unscreened_plasma_energy_over_polarisations_eV": 3.04, "polarisation_of_plasmon_and_onset": "across c", "lowest_plasmon_eV": 13.1, "interband_onset_eV": null, "reflectance_percent": {"450 nm": 47, "550 nm": 60, "633 nm": 66, "650 nm": 67}, "permittivity_at_633_nm": {"ε1": -9.0, "ε2": 11}, "interband_ε2": {"0.5 eV": 44, "0.75 eV": 58, "1 eV": 37, "1.25 eV": 24, "1.5 eV": 17, "2 eV": 10, "3 eV": 5.6, "5 eV": 6.9}, "plasmonic_quality_−ε1/ε2_at_633_nm": 0.85, "colour_CIELAB": {"L*": 82, "a*": 0, "b*": 12, "C*": 12}, "sunlight_absorbed_by_an_opaque_piece_percent": 34, "daylight_through_a_10_nm_film_percent": 41, "width_of_hyperbolic_range_eV": 0.0, "absorption_of_a_small_sphere_in_water_um2_per_um3": {"400 to 700 nm": 33, "700 to 1350 nm": 4.5}, "mean_interband_ε2_from_800_to_2500_nm": 36}, "structure": {"cell": {"a": 4.342, "c": 10.236}, "sites": [["Sr", "2g", 0, 0.5, 0.2489], ["Ni", "1a", 0, 0, 0], ["Pd", "1b", 0.5, 0.5, 0], ["Pd", "2g", 0, 0.5, 0.6313], ["Ge", "1c", 0.5, 0.5, 0.5], ["Ge", "1d", 0, 0, 0.5], ["Ge", "2g", 0, 0.5, 0.8847]], "relaxed_in": "r²SCAN", "starting_structure": "a calculated one from the Alexandria database"}, "ground_state": {"method": "r²SCAN", "program": "dft", "energy_above_hull_meV_per_atom": 44, "magnetic_order": "none"}, "notes_on_the_results": {"notes": ["The free electrons' plasma energy is 4.94 eV (5.7 across c and 3.0 along c). The plasmon is given for light polarised across c, where the crystal conducts best. That polarisation's ε₁ first rises through zero at 3.64 eV, but with an ε₂ of 5.2 that is too damped to count as a plasmon. The lowest zero that is sharp, or has little loss, is the plasmon at 13.10 eV.", "Up to 8 eV, the mean ε₂ of the transitions between bands has a local peak of 6.9 at 5.4 eV. For light polarised across c, the ε₂ of the transitions between bands is already over 1 at 0.3 eV, the lowest energy that is looked at, so no onset is given. A clear window, in which it stays under 1 just above the plasmon, is looked for only where the plasmon lies under 5 eV.", "At 633 nm, depending on the polarisation, it reflects 68% across c and 62% along c, a contrast of 6 points.", "Between 0.5 and 5 eV, a small sphere of it in water absorbs with its most prominent peak at 3.08 eV, where its cross-section for each volume is 52 μm² per μm³ and ε is −0.78 + 4.4i for the polarisation that absorbs most. The sphere's plasmon needs ε₁ near −3.5 and a small ε₂.", "From 3.17 eV to 3.64 eV, ε₁ is negative for one polarisation and positive for another, and that is the widest of several such stretches. But to count as hyperbolic it has to be larger in size than ε₂ in both, and no such range is 0.05 eV wide. Within that stretch it comes nearest at 3.28 eV, where ε is −0.84 + 5.4i across c and 0.75 + 4.7i along c."]}, "run_times": {"this_property": ["r²SCAN single point with independent-particle optics (10 atoms, 294 k-points, 147-point k-mesh for the optics, 164 bands, k·p interpolation between the k-points): 2.0 min on 4 vCPUs (AMD EPYC)."]}}